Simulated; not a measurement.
{"formula": "TiPdCuSn", "space_group": "F-43m", "property": "relaxed structure and formation energy", "method": {"name": "r²SCAN", "program": "dft", "known_error": "On alloys and other crystals with few anions or none in our tests, it missed measured formation enthalpies by 0.05 eV per atom and volumes by 1.5% on average. Its competing phases and elements may have used any of our builds. Put on one zero, their energies agreed within 0.13 meV per atom in nine of ten, but about one magnetic run in fifty ended in another state."}, "notes": ["A learned potential took the relaxation's first steps, and DFT finished it. No distortion of lower symmetry was looked for, except any that an order of spins or orbitals brings, so the crystal may be unstable against one.", "The values with spin–orbit coupling rest on a further run, with no atom moved. All the others leave it out.", "The hull is built from a list of measured and predicted phases of these elements, in the same method. Most of those were relaxed by a learned potential and then loosely by DFT, which in a few left the potential's cell as it was.", "In our tests the cohesive energies of 22 transition metals missed by 0.4 eV per atom on average, and a compound carries its elements' errors in proportion.", "The states at the Fermi level are averaged over about 0.1 eV.", "Our list of phases has no other structure of this formula, so none was compared.", "r²SCAN puts grey tin, the reference for Sn, about 0.1 eV per atom too far below white tin, the metal (against the real difference in Mehl et al., arXiv:2010.07168). So a metal's formation energy can be about 0.1 eV too high for each Sn atom, as our fit to measured intermetallics also finds, with a wide scatter. That changes its energy above the hull only where elemental Sn is a competing phase."], "structure": {"cell": {"a": 6.33}, "sites": [["Ti", "4a", 0, 0, 0], ["Pd", "4c", 0.25, 0.25, 0.25], ["Cu", "4d", 0.75, 0.75, 0.75], ["Sn", "4b", 0.5, 0.5, 0.5]], "relaxed_in": "r²SCAN", "before_relaxation": {"source": "a calculated one from the Open Quantum Materials Database", "space_group": "F-43m", "cell": {"a": 6.38}, "sites": [["Ti", "4a", 0, 0, 0], ["Pd", "4c", 0.25, 0.25, 0.25], ["Cu", "4d", 0.75, 0.75, 0.75], ["Sn", "4b", 0.5, 0.5, 0.5]]}}, "values": {"formation_energy_eV_per_atom": -0.36, "energy_above_hull_meV_per_atom": 116, "cohesive_energy_eV_per_atom": 4.35, "band_gap_eV": 0.0, "states_at_fermi_level_per_eV_per_atom": 0.48, "unenhanced_sommerfeld_coefficient_mJ_per_K2_per_mol_of_atoms": 1.14, "density_g_per_cm3": 8.81, "volume_Å3_per_atom": 15.85, "magnetic_order": "none", "formation_energy_with_spin_orbit_eV_per_atom": -0.358, "band_gap_with_spin_orbit_eV": 0.0, "states_at_fermi_level_with_spin_orbit_per_eV_per_atom": 0.48, "dimensions_of_bonding": 3, "is_polar": false, "nearest_neighbours_Å": {"Pd–Sn": 2.74, "Ti–Cu": 2.74, "Ti–Pd": 2.74}, "neighbours": {"Ti": "4 Pd at 2.74 Å, 4 Cu at 2.74 Å and 6 Sn at 3.17 Å", "Pd": "4 Ti at 2.74 Å, 4 Sn at 2.74 Å and 6 Cu at 3.17 Å", "Cu": "4 Ti at 2.74 Å, 4 Sn at 2.74 Å and 6 Pd at 3.17 Å", "Sn": "4 Pd at 2.74 Å, 4 Cu at 2.74 Å and 6 Ti at 3.17 Å"}, "lowest_mixture_of_other_formulas": [{"formula": "TiPdSn", "space_group": "F-43m", "share_of_atoms": 0.75, "formation_energy_eV_per_atom": -0.635, "structure_is_from": "the Materials Project"}, {"formula": "Cu", "share_of_atoms": 0.25}], "energy_above_that_mixture_meV_per_atom": 116}, "notes_on_the_results": {"notes": ["The formation energy is relative to ω-Ti (lower in r²SCAN than its usual form), fcc Pd (ferromagnetic in r²SCAN, unlike the real metal; the moments lower that metal by about 10 meV per Pd atom), fcc Cu and grey Sn.", "No lower state came from starting with parallel or opposed spins. The first, coarse run had moments, which died in the relaxation."]}, "run_times": {"relaxation_and_ground_state": ["The learned potential PET-MAD, first guess at the structure, which DFT may not use (4 atoms): 13 s on 4 vCPUs (Intel Xeon).", "r²SCAN single point, 7 runs: from 6 s (4 atoms, 8×8×8 k-mesh, light settings) to 41 s (8 atoms, 256 k-points, spin-polarised, light settings) on 4 vCPUs, summing to 2.0 min.", "r²SCAN relaxation, 3 runs (4 atoms): from 14 s (15×15×15 k-mesh, 2 steps) to 20 s (9×9×9 k-mesh, spin-polarised, 4 steps) on 4 vCPUs, summing to 50 s.", "r²SCAN single point with band energies (4 atoms, 9×9×9 k-mesh, bands at 132 k-points): 18 s on 4 vCPUs (Intel Xeon).", "r²SCAN single point with density of states (4 atoms, 13×13×13 k-mesh): 11 s on 4 vCPUs (AMD EPYC).", "r²SCAN+SOC single point with density of states (4 atoms, 13×13×13 k-mesh): 12 s on 16 vCPUs (AMD EPYC).", "Together these used 17 vCPU-minutes."]}}